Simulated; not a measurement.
{"formula": "Y2NbRuSi2", "space_group": "P-4m2", "property": "plasma frequency and Fermi velocity", "method": {"name": "r²SCAN", "program": "The DFT code and BoltzTraP2 26.3.1", "known_error": "In our tests on 28 metals, its plasma frequencies missed the measured ones by 13% in the median and were mostly too high, most of all in the magnets Fe and FeSn, at 1.7 and 2.6 times the measured."}, "notes": ["BoltzTraP2 interpolated the bands from 225 irreducible k-points. The sums over the Fermi surface are at 300 K, without spin–orbit coupling. The plasma frequency is Drude's, unscreened. All electrons are taken to have one mean free path λ, which isn't calculated. Correlations that make electrons heavier are left out.", "These are the figures of the magnetic order that is given, and can change much with that order.", "The remaining notes are on the crystal's structure and ground state.", "r²SCAN can give a metal moments that are too large, or that the real one lacks, and can choose the wrong order."], "structure": {"cell": {"a": 3.97, "c": 7.506}, "sites": [["Y", "2g", 0, 0.5, 0.3474], ["Nb", "1a", 0, 0, 0], ["Ru", "1b", 0.5, 0.5, 0], ["Si", "2g", 0, 0.5, 0.7753]], "relaxed_in": "r²SCAN", "starting_structure": "a calculated one from the Open Quantum Materials Database"}, "values": {"plasma_frequency_eV": 2.63, "rms_fermi_velocity_1e5_m_per_s": 3.08, "resistivity_times_mean_free_path_1e-16_ohm_m2": 23.4, "lowest_plasma_frequency_eV": 1.5, "highest_plasma_frequency_eV": 3.04, "resistivity_times_mean_free_path_along_best_axis_1e-16_ohm_m2": 18.0, "resistivity_times_mean_free_path_along_worst_axis_1e-16_ohm_m2": 58.7}, "ground_state": {"method": "r²SCAN", "program": "dft", "energy_above_hull_meV_per_atom": 84, "magnetic_order": "antiferromagnetic"}, "notes_on_the_results": {"notes": ["The plasma frequency is 3.04 eV in the ab plane and 1.50 along c, with a root mean square of 2.63. On their own k-mesh, these sums have 0.55 states per eV and atom at the Fermi level.", "The resistivity times λ is 18.0 × 10⁻¹⁶ Ω m² in the ab plane and 58.7 along c, with a harmonic mean of 23.4."]}, "run_times": {"this_property": ["r²SCAN single point with band energies, 5 runs (12 atoms, 392 k-points, spin-polarised): from 27 s (bands at 44 k-points) to 75 s (bands at 320 k-points) on 16 vCPUs (AMD EPYC), summing to 4.2 min.", "BoltzTraP2, band interpolation and Boltzmann transport, 3 runs (12 atoms, 14 bands): from 3 s (44 irreducible k-points) to 4 s (225 irreducible k-points) on 4 vCPUs (Intel Xeon), summing to 10 s.", "Together these used 68 vCPU-minutes."]}}